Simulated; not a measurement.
{"formula": "La3AuSiSe7", "space_group": "P6_3", "property": "piezoelectric response", "method": {"name": "r²SCAN+rVV10, from the Berry phases and stresses of strained cells, the Born charges and the vibrations at Γ, at 0 K, with the response to a field in r²SCAN", "program": "dft", "known_error": "In our tests of r²SCAN on three crystals like wurtzite, d₃₃ was 2 to 20% from the measured one, and a soft crystal's coefficients, or those whose electrons' and atoms' parts largely cancel, can be much further off."}, "notes": ["The coefficients are the independent ones of one domain, in Voigt's notation, with x along a and y in the plane of a and b. e is for a held strain, and d for a free crystal. Both change sign in the inverted crystal.", "The values leave out spin–orbit coupling.", "The remaining notes are on the crystal's structure and ground state.", "The gap in r²SCAN+rVV10 is typically 20 to 30% too narrow, by our tests."], "structure": {"cell": {"a": 10.784, "c": 6.115}, "sites": [["La", "6c", 0.1262, 0.3567, 0], ["Au", "2a", 0, 0, 0.4749], ["Si", "2b", "1/3", "2/3", 0.5894], ["Se", "2b", "1/3", "2/3", 0.2213], ["Se", "6c", 0.0935, 0.2671, 0.4873], ["Se", "6c", 0.1098, 0.5851, 0.7333]], "relaxed_in": "r²SCAN+rVV10", "starting_structure": "a guess, made by putting other elements into another crystal's structure, and relaxing or resizing it with learned potentials"}, "values": {"largest_longitudinal_e_C_per_m2": 0.37, "largest_longitudinal_d_pC_per_N": 7.5, "largest_shear_d_pC_per_N": 11.4, "size_of_hydrostatic_d_pC_per_N": 2.5, "largest_longitudinal_g_mV_m_per_N": 52.9, "largest_thickness_coupling_k2_percent": 1.0, "largest_shear_thickness_coupling_k2_percent": 2.7, "largest_clamped_film_e31f_C_per_m2": 0.53, "largest_harvesting_figure_GPa": 2.1, "e_C_per_m2": {"e14": -0.06, "e15": -0.23, "e31": -0.39, "e33": 0.37}, "d_pC_per_N": {"d14": -2.2, "d15": -7.7, "d31": -5.0, "d33": 7.5}, "elastic_constants_GPa": {"C11": 102, "C12": 35.8, "C13": 41.1, "C33": 105, "C44": 29.7}}, "ground_state": {"method": "r²SCAN+rVV10", "program": "dft", "energy_above_hull_meV_per_atom": 0, "magnetic_order": "none"}, "notes_on_the_results": {"notes": ["The longitudinal e is largest in size along c, at +0.37 C/m². Of that, +0.16 comes from the electrons with the atoms held, and +0.21 from the atoms' shifts, to which the vibration at 134 cm⁻¹ (62% Se and 37% La, by kinetic energy) gives +0.13.", "A plate's most nearly longitudinal thickness vibration has a coupling k² of up to 1.0%, with the plate's normal along c. Along it, the static permittivity with the cell held is 15.3, and the stiffness against stretching is 105 GPa. A shear thickness vibration's k² is up to 2.7%, with the normal along any direction 31° from c. Its motion is along (x, y, z) = (0.86, 0.07, −0.51) if the normal lies between x and z, with an e of 0.34 C/m² in size and a stiffness at zero field of 30.9 GPa. The static permittivity along that normal is 15.3.", "In a film that its substrate holds in the plane, the transverse coefficient e₃₁,f, which is the charge on its faces for a stretch in the plane, is up to 0.53 C/m² in size, with the film's normal along c. With that normal, e₃₁,f is −0.53 C/m² for any stretch in the plane. Of the −0.53, −0.13 comes from the electrons with the atoms held, and −0.40 from the atoms' shifts, to which the vibration at 43 cm⁻¹ (49% La, 28% Se and 22% Au, by kinetic energy) gives −0.22. The harvesting figure e₃₁,f²/ε is up to 2.1 GPa, with the normal along c, where the film's relative permittivity is 15.4.", "In size, the largest longitudinal d is 7.5 pC/N, along c. The largest voltage coefficient g of a plate with electrodes on its faces, which is d over the free crystal's permittivity, both along its normal, is 52.9 mV m/N, along c. The largest shear coefficient of any cut is 11.4 pC/N in size, with the field along any direction 31° from c, and the shear in a plane that contains the field. The hydrostatic coefficient, which is the polarisation that an equal pressure on all sides gives, is 2.5 pC/N in size. For a field along the polar axis, in whichever sense gives the larger result, the least of the three principal strain coefficients is −5.0 pC/N."]}, "run_times": {"this_property": ["r²SCAN+rVV10 finite-difference Γ-point phonons with their ground state (24 atoms, 45 k-points): 4.2 min on 16 vCPUs (AMD EPYC).", "r²SCAN DFPT permittivity and Born charges with their ground state (24 atoms, 45 k-points, further k-points of its own for the field's response): 35 s on 16 vCPUs (AMD EPYC).", "r²SCAN+rVV10 single point with Berry-phase polarisation, 5 runs (24 atoms, 54 k-points): 13 to 27 s each on 16 vCPUs, summing to 1.7 min.", "Together these used 1.7 vCPU-hours."]}}